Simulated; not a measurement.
{"material": "amorphous SiO₂/largely crystalline HfO₂ with an oxide layer of 75% Lu and 25% Be", "family": "dipole layers between amorphous silica and largely crystalline hafnia", "design": {"dopant": "Lu", "codopant": "Be", "share": 25}, "added_cations_1e14_per_cm2": {"Be": 1.81, "Lu": 5.44}, "method": "Learned potentials made this structure. NEP89 quenched the two films, and PET-MAD relaxed them, and then, with every mass set to 25 u, melted the middle of the stack at 5000 K, held it at 3200 K for 4.5 ps, cooled it to 1400 K in 9 ps and then to 100 K, and relaxed it. r²SCAN at 500 eV (PAW, Γ point, dipole correction) then relaxed it for up to 12 steps, towards 0.12 eV/Å. Atoms tagged 0 stayed where the potentials put them, and those tagged 2 moved as one body. The undoped stacks' and crystalline oxides' values were calculated beforehand in the DFT code, with the same PAW files. A threshold shift is the vacuum step of a blank, which is the same stack with a layer of HfO₂, less this stack's.", "check_against_measurements": "This method missed its check: for six elements, differences between mean shifts were 0.32 V off, where 0.25 was allowed and predicting no change gives 0.44. That supports a large change's direction, and not its size. The other quantities are unchecked. No measured shift was compared for Be. No measured shift was compared for Lu.", "limits": "There is no silicon channel, gate metal or fixed charge, and the layer was put at the interface by hand. The potentials have no explicit long-range electrostatics. PET-MAD's energies favour large dipoles more than r²SCAN's do, so it probably exaggerates differences between layers. The slab's free faces can set its gap. The melt's height is fixed by an assumed volume for each oxide, which the added thickness mostly repeats.", "note": "This is one small glass. Its step scatters from glass to glass by 0.6 to 1.2 V, depending on the layer, so only the mean of many is a prediction. A state's shares are as the DFT code divides it among the atoms, and another division would give other shares.", "zero_of_the_shifts": "The blank only adds HfO₂ to HfO₂, which should shift nothing, yet its vacuum step lies 0.26 ± 0.05 V from that of the stack with no layer, for an unknown cause. So the zero of these shifts is unsure by about that much, and those from the blank were mostly more negative than the measured ones. This layer's mean shift is negative from the blank and positive from the stack with no layer, so the calculation doesn't show which way it moves a threshold.", "threshold_shift_of_all_cells_V": {"mean": -0.246, "standard_error": 0.077, "cells": 128, "mean_from_the_stack_with_no_layer": 0.019}, "r2SCAN": {"vacuum_step_hafnia_less_silica_eV": -1.07, "slab_gap_eV": 4.398, "highest_filled_state_shares": {"Si": 0.0, "O": 0.95, "Hf": 0.05, "Lu": 0.0, "Be": 0.0}, "lowest_empty_state_shares": {"Si": 0.02, "O": 0.5, "Hf": 0.41, "Lu": 0.06, "Be": 0.01}, "threshold_shift_V": -0.197, "largest_force_left_eV_per_angstrom": 0.027, "dopants": {"Be": {"effective_coordination_number": 3.19, "oxygen_bond_angstrom": 1.601, "share_of_its_oxygens_on_Si": 0.43, "share_of_its_oxygens_on_Hf": 0.57}, "Lu": {"effective_coordination_number": 5.17, "oxygen_bond_angstrom": 2.198, "share_of_its_oxygens_on_Si": 0.4, "share_of_its_oxygens_on_Hf": 0.68}}, "Si_O_Si_bridges": 42, "oxygens_on_one_Si": 12, "O_O_bonds": 0}, "structure_from_the_learned_potentials": {"cell_angstrom": [10.5, 10.5, 29.0], "elements": "Si O Si O O O O O O Si O O Si O O O Si O O O Si O O O Si O O O O O Si O Si Si Si Si Si Si O O O O O Si Si O O O Si O O Si O Si Si O O Si O Si O O O O Si O O O O O Si O O O O Hf O O O O Hf O O Hf O Hf Hf O O O O O Hf O Hf O Hf O Hf Hf Hf O Hf O Hf O Hf O Hf O O Hf O O Hf O Hf O O O O O O Hf Hf Hf Hf O O O O Hf O O O O O O O O O Hf O O Lu Be Lu Lu Lu O O O O O O Lu Lu O O O Be O O", "tags": "1101011001111011100000001111101011110001110010010010100110011011100100011222211212221212111121121112121222112221121122111211122112222222111122121111111111111111111", "positions_angstrom": [[0.326, 4.889, 12.997], [0.179, 3.441, 12.183], [9.562, 9.841, 6.645], [6.57, 6.717, 13.204], [8.583, 8.67, 6.037], [0.574, 5.86, 11.698], [1.848, 1.589, 12.072], [3.155, 3.699, 8.2], [9.185, 4.072, 5.94], [3.72, 5.437, 11.453], [1.495, 10.268, 10.136], [10.354, 8.177, 11.964], [8.028, 7.8, 9.77], [2.905, 9.26, 7.933], [3.804, 9.006, 10.415], [5.815, 2.763, 10.43], [2.436, 9.044, 9.52], [1.441, 1.63, 7.636], [7.373, 2.01, 6.12], [2.531, 6.176, 7.65], [7.741, 3.559, 6.571], [5.068, 5.57, 7.93], [2.299, 7.861, 5.709], [6.284, 1.317, 8.391], [1.311, 0.102, 11.726], [1.253, 2.918, 9.892], [9.507, 7.069, 9.73], [4.397, 0.807, 11.523], [8.335, 9.12, 13.44], [8.574, 0.166, 7.662], [6.727, 5.82, 11.823], [7.752, 3.458, 8.227], [3.977, 9.778, 11.858], [7.068, 2.42, 9.372], [5.362, 2.078, 11.854], [9.187, 9.287, 12.056], [7.122, 0.737, 7.135], [2.515, 6.272, 6.032], [0.587, 4.054, 7.655], [5.007, 9.147, 12.912], [6.692, 1.487, 12.606], [3.293, 5.788, 9.968], [2.121, 0.061, 5.732], [1.067, 1.28, 6.067], [8.578, 4.903, 15.16], [4.037, 5.784, 5.555], [10.129, 0.573, 5.732], [1.528, 7.726, 9.907], [3.575, 5.255, 8.484], [0.416, 9.106, 7.157], [8.552, 1.51, 14.589], [7.108, 8.424, 6.736], [7.205, 4.002, 15.265], [5.492, 5.781, 6.369], [1.964, 9.177, 6.607], [8.293, 9.17, 10.691], [5.285, 5.211, 11.404], [1.657, 3.068, 8.372], [7.347, 8.009, 8.295], [1.565, 3.009, 11.427], [7.053, 6.866, 10.623], [6.373, 9.893, 6.576], [3.484, 6.221, 12.842], [2.77, 4.059, 11.757], [0.267, 7.172, 10.76], [0.985, 2.749, 5.358], [1.237, 5.369, 5.484], [8.292, 2.039, 10.333], [6.233, 7.219, 6.103], [6.572, 4.59, 6.043], [0.334, 4.105, 6.055], [6.061, 2.701, 17.376], [9.47, 6.598, 17.938], [2.355, 8.224, 21.822], [0.592, 3.29, 23.637], [4.104, 7.11, 22.109], [5.849, 5.703, 21.623], [8.956, 3.67, 18.859], [0.865, 4.594, 19.205], [7.608, 0.483, 23.574], [5.897, 6.516, 19.311], [4.1, 3.294, 23.635], [0.598, 0.481, 23.58], [4.098, 1.859, 22.11], [5.727, 4.477, 19.293], [0.604, 7.107, 22.115], [9.45, 5.437, 19.558], [7.596, 3.293, 23.633], [1.922, 7.135, 17.73], [9.477, 3.975, 16.182], [4.118, 0.392, 17.815], [2.076, 1.973, 17.734], [9.346, 4.443, 23.21], [7.089, 0.339, 16.382], [5.822, 2.588, 19.389], [2.342, 0.446, 21.625], [7.868, 2.305, 16.32], [6.222, 8.436, 18.249], [5.413, 9.677, 16.896], [2.346, 4.442, 23.21], [2.494, 0.765, 19.231], [5.848, 2.974, 21.815], [2.375, 5.926, 19.284], [4.096, 5.734, 23.576], [0.594, 1.856, 22.108], [4.11, 8.542, 23.637], [3.488, 4.264, 14.018], [0.566, 7.022, 19.99], [5.849, 4.444, 23.204], [7.603, 8.543, 23.635], [5.854, 8.226, 21.813], [0.206, 8.228, 18.28], [1.486, 0.679, 15.292], [9.347, 5.703, 21.629], [5.083, 4.53, 16.878], [4.727, 0.321, 15.189], [9.357, 9.695, 23.206], [9.357, 8.224, 21.822], [7.496, 1.635, 19.935], [1.514, 4.725, 14.06], [6.337, 6.019, 17.363], [0.608, 8.539, 23.642], [3.532, 4.926, 17.988], [3.171, 1.248, 16.077], [9.281, 0.84, 19.444], [7.599, 1.859, 22.104], [5.857, 9.692, 23.205], [7.732, 6.698, 19.991], [4.038, 6.986, 19.957], [5.851, 0.45, 21.623], [7.595, 5.735, 23.582], [7.604, 7.11, 22.109], [4.1, 0.483, 23.578], [2.345, 2.971, 21.825], [9.352, 0.449, 21.619], [2.34, 5.698, 21.627], [4.54, 5.509, 15.165], [6.498, 8.405, 15.254], [9.427, 9.473, 19.188], [1.934, 9.522, 18.293], [0.598, 5.732, 23.587], [2.355, 9.692, 23.21], [3.864, 8.434, 16.326], [9.346, 2.977, 21.817], [0.277, 3.218, 17.745], [2.751, 8.385, 17.382], [4.653, 7.516, 14.333], [7.872, 7.658, 16.995], [6.624, 10.482, 14.134], [9.408, 4.867, 13.748], [9.486, 1.384, 17.349], [2.43, 9.697, 12.499], [4.053, 1.892, 19.98], [8.287, 6.506, 15.233], [4.678, 3.024, 12.987], [8.471, 2.714, 12.268], [10.025, 0.115, 15.489], [10.204, 0.125, 12.2], [0.612, 1.545, 19.854], [3.671, 3.14, 15.673], [7.482, 7.507, 14.207], [9.773, 8.85, 16.561], [7.7, 4.571, 11.888]]}, "structure_after_r2SCAN": {"cell_angstrom": [10.5, 10.5, 29.0], "elements": "Si O Si O O O O O O Si O O Si O O O Si O O O Si O O O Si O O O O O Si O Si Si Si Si Si Si O O O O O Si Si O O O Si O O Si O Si Si O O Si O Si O O O O Si O O O O O Si O O O O Hf O O O O Hf O O Hf O Hf Hf O O O O O Hf O Hf O Hf O Hf Hf Hf O Hf O Hf O Hf O Hf O O Hf O O Hf O Hf O O O O O O Hf Hf Hf Hf O O O O Hf O O O O O O O O O Hf O O Lu Be Lu Lu Lu O O O O O O Lu Lu O O O Be O O", "tags": "1101011001111011100000001111101011110001110010010010100110011011100100011222211212221212111121121112121222112221121122111211122112222222111122121111111111111111111", "positions_angstrom": [[0.413, 4.925, 12.904], [0.251, 3.431, 12.185], [9.562, 9.841, 6.645], [6.65, 6.759, 13.135], [8.583, 8.67, 6.037], [0.678, 5.794, 11.532], [1.938, 1.602, 12.069], [3.155, 3.699, 8.2], [9.185, 4.072, 5.94], [3.729, 5.507, 11.419], [1.574, 10.283, 10.142], [10.4, 8.068, 11.921], [8.091, 7.786, 9.73], [2.905, 9.26, 7.933], [3.871, 8.981, 10.362], [5.825, 2.831, 10.363], [2.483, 9.049, 9.509], [1.441, 1.63, 7.636], [7.373, 2.01, 6.12], [2.531, 6.176, 7.65], [7.741, 3.559, 6.571], [5.068, 5.57, 7.93], [2.299, 7.861, 5.709], [6.284, 1.317, 8.391], [1.437, 0.105, 11.734], [1.278, 2.908, 9.895], [9.556, 7.039, 9.638], [4.44, 0.834, 11.391], [8.425, 9.098, 13.366], [8.574, 0.166, 7.662], [6.758, 5.833, 11.785], [7.752, 3.458, 8.227], [4.09, 9.8, 11.767], [7.082, 2.422, 9.354], [5.387, 2.11, 11.768], [9.298, 9.233, 12.002], [7.122, 0.737, 7.135], [2.515, 6.272, 6.032], [0.587, 4.054, 7.655], [5.172, 9.198, 12.777], [6.721, 1.51, 12.484], [3.292, 5.83, 9.94], [2.121, 0.061, 5.732], [1.067, 1.28, 6.067], [8.684, 5.024, 14.998], [4.037, 5.784, 5.555], [10.129, 0.573, 5.732], [1.556, 7.748, 9.841], [3.575, 5.255, 8.484], [0.416, 9.106, 7.157], [8.65, 1.617, 14.349], [7.108, 8.424, 6.736], [7.31, 4.121, 15.131], [5.492, 5.781, 6.369], [1.964, 9.177, 6.607], [8.411, 9.157, 10.634], [5.29, 5.267, 11.391], [1.657, 3.068, 8.372], [7.347, 8.009, 8.295], [1.633, 3.014, 11.42], [7.126, 6.852, 10.58], [6.373, 9.893, 6.576], [3.474, 6.337, 12.765], [2.82, 4.093, 11.718], [0.318, 7.128, 10.665], [0.985, 2.749, 5.358], [1.237, 5.369, 5.484], [8.31, 2.01, 10.292], [6.233, 7.219, 6.103], [6.572, 4.59, 6.043], [0.334, 4.105, 6.055], [6.214, 2.751, 17.161], [9.658, 6.695, 17.671], [2.526, 8.354, 21.552], [0.763, 3.42, 23.367], [4.275, 7.24, 21.839], [6.02, 5.833, 21.353], [9.098, 3.804, 18.589], [1.025, 4.706, 18.944], [7.779, 0.613, 23.304], [6.05, 6.616, 19.091], [4.271, 3.424, 23.366], [0.769, 0.611, 23.31], [4.268, 1.989, 21.841], [5.944, 4.561, 19.033], [0.775, 7.237, 21.846], [9.618, 5.55, 19.295], [7.767, 3.423, 23.363], [2.095, 7.212, 17.467], [9.616, 4.048, 15.935], [4.261, 0.484, 17.636], [2.205, 2.041, 17.519], [9.517, 4.573, 22.94], [7.251, 0.403, 16.182], [5.995, 2.673, 19.167], [2.513, 0.577, 21.356], [8.008, 2.38, 16.121], [6.347, 8.55, 18.088], [5.554, 9.776, 16.731], [2.517, 4.572, 22.941], [2.654, 0.86, 19.023], [6.019, 3.104, 21.546], [2.548, 6.022, 19.034], [4.267, 5.864, 23.307], [0.765, 1.986, 21.838], [4.281, 8.672, 23.367], [3.562, 4.316, 13.935], [0.74, 7.152, 19.728], [6.02, 4.574, 22.935], [7.774, 8.673, 23.365], [6.025, 8.357, 21.544], [0.388, 8.317, 18.003], [1.6, 0.778, 15.073], [9.518, 5.833, 21.36], [5.311, 4.619, 16.69], [4.855, 0.399, 15.019], [9.528, 9.825, 22.936], [9.528, 8.354, 21.552], [7.685, 1.737, 19.673], [1.579, 4.78, 13.994], [6.502, 6.152, 17.148], [0.78, 8.67, 23.373], [3.746, 5.023, 17.796], [3.286, 1.309, 15.886], [9.445, 0.902, 19.189], [7.77, 1.989, 21.834], [6.028, 9.822, 22.936], [7.905, 6.823, 19.717], [4.188, 7.116, 19.707], [6.022, 0.58, 21.353], [7.766, 5.865, 23.312], [7.775, 7.24, 21.84], [4.271, 0.613, 23.309], [2.516, 3.101, 21.555], [9.523, 0.58, 21.349], [2.511, 5.828, 21.357], [4.676, 5.564, 15.0], [6.597, 8.481, 15.128], [9.556, 9.54, 18.887], [2.102, 9.611, 18.071], [0.769, 5.862, 23.317], [2.526, 9.822, 22.941], [4.008, 8.537, 16.142], [9.517, 3.107, 21.547], [0.426, 3.303, 17.504], [2.906, 8.484, 17.187], [4.75, 7.576, 14.226], [8.032, 7.819, 16.848], [6.722, 10.511, 13.981], [9.469, 5.042, 13.563], [9.634, 1.475, 17.107], [2.572, 9.702, 12.473], [4.2, 2.027, 19.728], [8.412, 6.62, 15.108], [4.706, 3.031, 12.911], [8.52, 2.727, 12.223], [10.142, 0.19, 15.192], [10.344, 0.035, 12.237], [0.757, 1.646, 19.606], [3.776, 3.203, 15.553], [7.583, 7.596, 14.092], [9.96, 8.945, 16.293], [7.682, 4.55, 11.847]]}, "run_times": ["melt and quench of 2 cells with the learned potential PET-MAD, 64 runs (163 atoms): 2,660 to 5,688 s each on 4 vCPUs (AMD EPYC, Intel Xeon).", "r²SCAN relaxation, 128 runs (163 atoms): 134 to 571 s each on 16 vCPUs (AMD EPYC, Intel Xeon).", "HSE06 single point, 4 runs (163 atoms): 427 to 854 s each on 16 vCPUs (AMD EPYC, Intel Xeon)."]}